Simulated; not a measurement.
{"material": "amorphous Al₅₅La₂₃Mg₂₂ oxynitride with 7% N", "nominal_atomic_percent": {"Al": 23.47, "La": 9.82, "Mg": 9.39, "N": 4.01, "O": 53.31}, "how_its_cells_were_made": "The learned potential PET-MAD-S 1.6 cooled 6 melts of about 102 atoms (starting temperature 3500 to 4000 K) at 77 to 87 K/ps, with its pressure corrected to DFT's, to 45% of their starting temperature, and then to 300 K in a few ps. VASP, in r²SCAN+rVV10 without spin, then relaxed each glass's atoms and volume at 0 K. Springs kept the hot anions from pairing. So fast a quench leaves more disorder than a real glass has, and the composition may really crystallise or unmix.", "cells": 6, "density": {"method": "The volume that VASP's r²SCAN+rVV10 gave after the learned potential's quench.", "known_error": "It was 4% from the measured density (root mean square) in 45 oxide glasses and dense films.", "g_per_cm3": 4.07}, "thermal_conductivity": {"method": "Calculated by the harmonic theory of Allen and Feldman, in r²SCAN+rVV10 without spin, by our plane-wave PAW DFT code. That relaxed each cell's atoms again at its volume, to 0.003 eV/Å, and found its force constants by perturbation theory, at 500 eV and Γ. They were interpolated to 4×4×4 wavevectors, with the long-ranged forces of the Born charges. A mode's diffusivity sums its couplings to the others by the heat flux, and we gave that sum's delta function a Gaussian's standard deviation of 1.2 to 1.3 meV, which is four spacings of the lower half of the modes. The modes have Bose–Einstein statistics, and the structure is frozen at every temperature. Anharmonicity, the long free paths of sound waves, any electrons' heat and a film's interfaces are left out.", "known_error": "It usually reads low, and it failed its check on films. For about 55 bulk oxide glasses at room temperature, it gave a median 0.8 of the measured value, and 0.65 to 1.1 for eight in ten. About a quarter of those were measured as diffusivities, which we multiplied by our own heat capacities. For 19 oxide and nitride films the median was 0.8 too, but that range was 0.5 to 1.6, and it predicted the changes between one laboratory's films no better than assuming none. In–Zn and In–Ga–Zn oxides read 0.45 to 0.75, and no oxide of Hf or Zr could be checked. Other temperatures are nearly unchecked, and the cold values can be much lower still, as Si₃N₄'s was at 100 K.", "numerical_tests": "In tests on three to fourteen oxide cells each, other k-points, a higher cutoff or HSE06 moved the value at 300 K by under 2%. Twice the atoms moved Al₂O₃'s by 2%, and SiO₂'s by −1 ± 8%. VASP's force constants, with our own sum, agreed within 3% in two cells.", "at_300_k_w_per_m_k": 0.992, "its_standard_error_over_the_cells": 0.008, "by_cell_at_300_k_w_per_m_k": {"1": 0.974, "2": 0.986, "3": 1.01, "4": 0.992, "5": 0.967, "6": 1.02}, "thermal_diffusivity_at_300_k_mm2_per_s": 0.433, "by_temperature_w_per_m_k": {"100 K": 0.432, "150 K": 0.646, "200 K": 0.802, "250 K": 0.913, "300 K": 0.992, "400 K": 1.09, "500 K": 1.15, "600 K": 1.18}}, "minimum_thermal_conductivity": {"method": "Cahill and Pohl's formula, for comparison, with the speeds of sound from Voigt's averages of VASP's r²SCAN+rVV10 elastic constants. For those a learned potential proposed how the ions follow a strain.", "known_error": "For about 75 oxides and nitrides, the value at 300 K was a median 1.0 times the measured one, and 0.7 to 1.6 for eight in ten. Such cells' Young's moduli average about a fifth under the measured ones, so the speeds are probably a tenth low.", "longitudinal_and_transverse_speeds_km_per_s": [6.25, 3.35], "at_300_k_w_per_m_k": 1.1, "at_high_temperature_w_per_m_k": 1.3}, "thermodynamics": {"method": "Our harmonic sums over the same r²SCAN+rVV10 modes of our DFT code, at constant volume.", "known_error": "They weren't checked against measurements. They leave out anharmonicity, expansion, the glass transition and the configurational entropy.", "heat_capacity_j_per_g_k": {"100 K": 0.206, "150 K": 0.327, "200 K": 0.426, "250 K": 0.504, "300 K": 0.563, "400 K": 0.642, "500 K": 0.689, "600 K": 0.718}, "vibrational_entropy_at_300_k_j_per_k_and_mole_of_atoms": 17.1, "zero_point_energy_mev_per_atom": 77.9}, "vibrations": {"method": "Our sums over the same harmonic r²SCAN+rVV10 modes and Allen–Feldman diffusivities of our DFT code, with the cells pooled. A participation ratio is 1 where all atoms share a mode's energy equally.", "known_error": "They weren't checked against measurements. In four cells of various glasses, VASP's wavenumbers agreed within about 5 cm⁻¹ (root mean square). So small a cell describes the lowest band poorly, and overstates a localised mode's participation ratio.", "columns": ["per cent of the modes", "their mean diffusivity in mm²/s", "per cent of the conductivity at 300 K", "their mean participation ratio at Γ", "per cent of the infrared intensity at Γ, by the Born charges of every cell"], "by_wavenumber_per_cm": {"0 to 100": [6.8, 0.617, 13.5, 0.14, 1.5], "100 to 200": [14.5, 0.498, 22.6, 0.35, 6.0], "200 to 300": [15.6, 0.487, 22.0, 0.47, 9.1], "300 to 400": [15.3, 0.466, 18.5, 0.46, 13.0], "400 to 500": [13.0, 0.399, 11.7, 0.43, 13.7], "500 to 600": [10.1, 0.278, 5.4, 0.33, 12.4], "600 to 700": [8.3, 0.219, 2.8, 0.25, 15.3], "700 to 800": [8.5, 0.205, 2.1, 0.2, 17.2], "800 to 900": [6.2, 0.21, 1.3, 0.14, 8.7], "900 to 1000": [1.6, 0.126, 0.2, 0.05, 2.9], "1000 to 1100": [0.1, 0.096, 0.0, 0.03, 0.2]}}, "dielectric_response": {"method": "Perturbation theory in r²SCAN+rVV10 by our DFT code, on a shifted 2×2×2 mesh, with the ions' part from the harmonic modes at Γ. One soft mode can dominate that part in a cell, so these are medians over every cell.", "known_error": "These weren't themselves checked against measurements. In 356 oxide cells both constants were a median 2% above those of a method in VASP, whose static constant erred by about 25% against measured oxides. That one was 1.6 to 1.8 times too high for five of nine films with much La or Zr, and only 0.4 to 0.6 of the four highest measured constants, those of Nb₂O₅, SrTa₂O₆, LaLuO₃ and a bismuth borate.", "electronic_dielectric_constant": 3.3, "static_dielectric_constant": 13.6, "mean_born_charges_e": {"Al": 2.6, "La": 3.93, "Mg": 2.02, "N": -2.26, "O": -2.05}}, "run_times": ["r²SCAN+rVV10 relaxation, perturbation theory with a field and Allen–Feldman sums in our DFT code, 6 runs (101 to 103 atoms): 440 to 554 s each on 16 vCPUs (AMD EPYC)."]}